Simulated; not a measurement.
{"formula": "MgSbAsO6", "space_group": "P-31c", "property": "effective masses", "method": {"name": "r²SCAN without spin–orbit coupling or phonons, as the bare bands' conductivity masses, averaged over each edge's carriers at 300 K", "program": "The DFT code and BoltzTraP2 26.3.1", "known_error": "We have no test on bands as narrow as its holes', whose masses depend strongly on the functional, and whose real carriers often hop as small polarons, while in our tests the electrons' masses of 12 semiconductors were 8% off HSE06's."}, "notes": ["A carrier's mass is the harmonic mean over directions.", "The distance to the next band is the least at one k-point, among the states within 0.1 eV of the edge.", "Coordinates of k are in the reciprocal axes of the conventional cell.", "The remaining notes are on the crystal's structure and ground state.", "The gap in r²SCAN is typically 20 to 30% too narrow, by our tests."], "caution": "Some of these results are doubtful; see the notes after them.", "structure": {"cell": {"a": 4.981, "c": 9.041}, "sites": [["Mg", "2b", 0, 0, 0], ["Sb", "2c", "1/3", "2/3", 0.25], ["As", "2d", "2/3", "1/3", 0.25], ["O", "12i", 0.0216, 0.3677, 0.6354]], "relaxed_in": "r²SCAN", "starting_structure": "a calculated one from the Alexandria database"}, "values": {"electron_mass_mₑ": 0.36, "electron_masses_by_direction_mₑ": {"in the ab plane": 0.33, "along c": 0.44}, "electron_density_of_states_mass_mₑ": 0.36, "effective_density_of_conduction_states_at_300_K_per_cm3": 5.4e+18, "conduction_bottom_at": "Γ", "distance_to_the_next_conduction_band_eV": 1.3, "hole_mass_mₑ": 5.2, "hole_masses_by_direction_mₑ": {"in the ab plane": 15, "along c": 2.2}, "hole_density_of_states_mass_mₑ": 14, "effective_density_of_valence_states_at_300_K_per_cm3": 1.3e+21, "valence_top_at": "near k = (0.61, −0.31, 0.41)", "distance_to_the_next_valence_band_eV": 0.0}, "ground_state": {"method": "r²SCAN", "program": "dft", "energy_above_hull_meV_per_atom": 51, "magnetic_order": "none"}, "notes_on_the_results": {"notes": ["HSE06 puts the valence top near k = (0.25, 0, 0), so the holes' masses may differ from these."]}, "run_times": {"this_property": ["r²SCAN single point with band energies, 3 runs (18 atoms, 75 k-points): from 8 s (bands at 12 k-points) to 19 s (bands at 44 k-points) on 4 vCPUs (AMD EPYC), summing to 36 s.", "r²SCAN single point with band energies, 4 runs (18 atoms, 75 k-points): from 10 s (bands at 276 k-points) to 22 s (bands at 320 k-points) on 16 vCPUs (AMD EPYC), summing to 59 s.", "BoltzTraP2, band interpolation and Boltzmann transport (18 atoms, 7 bands, 552 irreducible k-points): 37 s on 4 vCPUs (AMD EPYC).", "Together these used 21 vCPU-minutes."]}}